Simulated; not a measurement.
{"formula": "Li4PtRuO6", "space_group": "C2", "property": "electric field gradients and quadrupole couplings", "method": {"name": "r²SCAN", "program": "dft", "known_error": "In our tests on 74 crystals, none a known magnet or with a U, 83 quadrupole couplings lay typically 10% from the measured ones, but small ones can be far off, and in four salts with nearly degenerate d orbitals Fe's Mössbauer splittings were mostly 1.6 to 3 times too large."}, "notes": ["The gradients are for atoms at rest. Vzz is the tensor's principal value of largest size. A coupling is the size of eQVzz/h, for the isotope's tabulated quadrupole moment Q (Stone, IAEA, INDC(NDS)-0833, 2021). A site's number counts its element's sites in the structure's order.", "Spin–orbit coupling is left out, which can move the gradients at and beside Pt. In our tests it moved some heavy elements' by next to nothing, and Bi's in Bi₂Se₃ by over half.", "The gradients are those of the magnetic state, whose order, uneven filling of the orbitals or slight distortion can give a site a gradient or an asymmetry that the structure's symmetry forbids. Where it makes a site's atoms differ, the largest is given. An NQR line leaves out the hyperfine field of that order, which would split it.", "The remaining notes are on the crystal's structure and ground state.", "The magnetic orders were compared without spin–orbit coupling, which is strong on Ru, and can change which is lowest.", "r²SCAN can choose the wrong magnetic order, or give one to a crystal that really has none."], "caution": "Some of these results are doubtful; see the notes after them.", "structure": {"cell": {"a": 5.178, "b": 8.81, "c": 5.112, "beta": 110.05}, "sites": [["Li", "2a", 0, 0, 0], ["Li", "2a", 0, 0.3188, 0], ["Li", "2a", 0, 0.6594, 0], ["Li", "2b", 0, 0.1573, 0.5], ["Pt", "2b", 0, 0.8242, 0.5], ["Ru", "2b", 0, 0.4924, 0.5], ["O", "4c", 0.2363, 0.6566, 0.7418], ["O", "4c", 0.2495, 0.4868, 0.2675], ["O", "4c", 0.2497, 0.8347, 0.2688]], "relaxed_in": "r²SCAN", "starting_structure": "a calculated one from the Open Quantum Materials Database"}, "values": {"sites": {"Li1": {"Vzz_1e21_V_per_m2": 0.048, "asymmetry": 0.93, "Vzz_axis": "along c", "isotope": "7Li", "quadrupole_coupling_size_MHz": 0.047, "highest_NQR_line_MHz": 0.027}, "Li2": {"Vzz_1e21_V_per_m2": 0.101, "asymmetry": 0.44, "Vzz_axis": "towards a neighbouring O", "isotope": "7Li", "quadrupole_coupling_size_MHz": 0.098, "highest_NQR_line_MHz": 0.051}, "Li3": {"Vzz_1e21_V_per_m2": -0.128, "asymmetry": 0.11, "Vzz_axis": "at 17° to its shortest bond (to O)", "isotope": "7Li", "quadrupole_coupling_size_MHz": 0.124, "highest_NQR_line_MHz": 0.062}, "Li4": {"Vzz_1e21_V_per_m2": -0.044, "asymmetry": 0.58, "Vzz_axis": "at 51° to its shortest bond (to O)", "isotope": "7Li", "quadrupole_coupling_size_MHz": 0.042, "highest_NQR_line_MHz": 0.022}, "Pt": {"Vzz_1e21_V_per_m2": null}, "Ru": {"Vzz_1e21_V_per_m2": 21.2, "asymmetry": 0.17, "isotope": "101Ru", "quadrupole_coupling_size_MHz": 236, "highest_NQR_line_MHz": 70.3}, "O1": {"Vzz_1e21_V_per_m2": -9.89, "asymmetry": 0.83, "isotope": "17O", "quadrupole_coupling_size_MHz": 6.12, "highest_NQR_line_MHz": 1.67}, "O2": {"Vzz_1e21_V_per_m2": -10.4, "asymmetry": 0.87, "isotope": "17O", "quadrupole_coupling_size_MHz": 6.42, "highest_NQR_line_MHz": 1.74}, "O3": {"Vzz_1e21_V_per_m2": -8.68, "asymmetry": 0.98, "isotope": "17O", "quadrupole_coupling_size_MHz": 5.37, "highest_NQR_line_MHz": 1.43}}}, "ground_state": {"method": "r²SCAN", "program": "dft", "energy_above_hull_meV_per_atom": 42, "magnetic_order": "antiferromagnetic", "kind_of_order_is_decided_in_this_method": false}, "notes_on_the_results": {"notes": ["In 10²¹ V/m², Vzz comes out as −1.88 (asymmetry 0.43) at Pt. That isn't given as a value, since it's what is left of large parts that cancel, on which our codes have disagreed.", "Where the asymmetry is near 1, Vzz's sign and axis say little.", "The remaining notes are on the crystal's structure and ground state.", "The magnetic order is undecided, since the lowest states are too close to rank with confidence.", "The gap depends on the order: in r²SCAN and on the same k-points, another state, with a net moment of 2.0 μB per formula unit, has a gap that is 0.11 eV narrower.", "Without a U, the gap in r²SCAN of a compound with moments on an open d shell can be several times too narrow."]}, "run_times": {"this_property": ["r²SCAN single point with electric field gradients (24 atoms, 196 k-points, spin-polarised): 54 s on 16 vCPUs (Intel Xeon)."]}}